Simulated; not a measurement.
{"formula": "Mg30CdZnO32", "space_group": "P4/mmm", "property": "band gap", "method": {"name": "HSE06, without phonons or spin–orbit coupling, but for the values that name the coupling", "program": "dft"}, "notes": ["Whether the gap is direct is left open, since the calculated cell is nearly 32 copies of a smaller one, whose bands it folds together."], "structure": {"cell": {"a": 8.461, "c": 8.45}, "sites": [["Mg", "1a", 0, 0, 0], ["Mg", "1b", 0, 0, 0.5], ["Mg", "2e", 0, 0.5, 0.5], ["Mg", "2f", 0, 0.5, 0], ["Mg", "4j", 0.2477, 0.2477, 0], ["Mg", "4k", 0.2499, 0.2499, 0.5], ["Mg", "8s", 0.2498, 0, 0.2503], ["Mg", "8t", 0.2473, 0.5, 0.2526], ["Cd", "1c", 0.5, 0.5, 0], ["Zn", "1d", 0.5, 0.5, 0.5], ["O", "2g", 0, 0, 0.2503], ["O", "2h", 0.5, 0.5, 0.2629], ["O", "4i", 0, 0.5, 0.2514], ["O", "4l", 0.2481, 0, 0], ["O", "4m", 0.2491, 0, 0.5], ["O", "4n", 0.2368, 0.5, 0], ["O", "4o", 0.2441, 0.5, 0.5], ["O", "8r", 0.2505, 0.2505, 0.2498]], "relaxed_in": "r²SCAN", "starting_structure": "a calculated one from the Materials Project"}, "values": {"band_gap_eV": 5.31, "gap_type": null, "least_direct_gap_eV": null, "band_gap_with_spin_orbit_eV": 5.3}, "ground_state": {"method": "r²SCAN", "program": "dft", "energy_above_hull_meV_per_atom": 17, "band_gap_eV": 4.31, "magnetic_order": "none"}, "notes_on_the_results": {"notes": ["The gap with spin–orbit coupling is HSE06's, less the 0.01 eV that the coupling takes from the gap in r²SCAN on this structure."], "on_the_method": {"known_error": "In our tests on crystals other than halides to which it gave 4 to 6 eV, HSE06 missed 14 measured band gaps by 0.4 eV on average, nearly always too narrow, and 28 edges of absorption by as much, either way."}}, "run_times": {"this_property": ["HSE06 single point with band energies (64 atoms, 3×3×3 k-mesh, bands at 2 k-points): 59 s on 32 vCPUs (AMD EPYC).", "r²SCAN+SOC single point with band energies (64 atoms, 3×3×3 k-mesh, with a search for the band edges over many further k-points): 56 s on 16 vCPUs (AMD EPYC).", "Together these used 46 vCPU-minutes.", "Of these, the runs added for a study of the band edges with spin–orbit coupling (methods run: r²SCAN+SOC) used 15 vCPU-minutes.", "A calculation may also rest on runs that weren't added for it."]}}